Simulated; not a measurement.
{"formula": "Fr5CuO2Se", "space_group": "P4/mmm", "property": "Bader charges", "method": {"name": "r²SCAN+rVV10, with Bader's analysis of the density", "program": "our DFT code", "known_error": "In our tests on over 100 crystals, our DFT code's and VASP's mean charges of an element differed by 0.01 e in the median, and by about 0.3 e at most, in perchlorates, where our DFT code's match a calculation with all the electrons."}, "notes": ["A Bader charge is not an oxidation state: in a salt it's usually smaller, and in an alloy it also counts how the atoms share the space.", "Our own script averages the atoms' charges, and gives any maximum of the density on a bond between two like atoms of a non-metal or metalloid to those atoms.", "The values leave out spin–orbit coupling.", "The remaining notes are on the crystal's structure and ground state.", "Nearly all the compounds of Fr from which the hull is built are copies of like elements' compounds, so a missing competing phase is likelier than usual.", "r²SCAN binds monovalent Cu in oxides too weakly against divalent Cu and the metal, by about 0.1 eV for each Cu atom in our test against measurement. So it makes Cu₂O unstable against CuO and Cu, though the real one is stable.", "r²SCAN+rVV10 puts Cu's and Ag's filled d levels too high, so such a compound's gap is typically 0.6 to 1.1 eV too narrow, and can close."], "values": {"mean_charges_e": {"Fr": 0.76, "Cu": 0.34, "O": -1.34, "Se": -1.46}, "mean_basin_volumes_Å3": {"Fr": 42.2, "Cu": 26.1, "O": 16.5, "Se": 51.7}}, "structure": {"cell": {"a": 5.958, "c": 9.51}, "sites": [["Fr", "1a", 0, 0, 0], ["Fr", "4i", 0, 0.5, 0.2668], ["Cu", "1b", 0, 0, 0.5], ["O", "2g", 0, 0, 0.3127], ["Se", "1c", 0.5, 0.5, 0]], "relaxed_in": "r²SCAN+rVV10", "starting_structure": "a guess, made by putting other elements into another crystal's structure, with its cell estimated from like compounds, by learned potentials and a fit to DFT's volumes"}, "ground_state": {"method": "r²SCAN+rVV10", "program": "our DFT code", "energy_above_hull_meV_per_atom": 12, "magnetic_order": "none"}, "notes_on_the_results": {"notes": ["The basins leave out 5% of the cell, where the density is under 0.001 electrons per bohr³."]}, "run_times": {"this_property": ["Our DFT code, r²SCAN+rVV10 single point with Bader charges (9 atoms, 128 k-points): 58 s on 4 vCPUs (Intel Xeon)."]}}